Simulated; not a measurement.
{"formula": "C12H12CdCl2N2O2", "space_group": "P-1", "property": "point defect", "of": {"defect": "N vacancy"}, "method": {"name": "DD-RSH-CAM supercell at one k-point, with the atoms held where r²SCAN+rVV10 left them after a search in PBEsol, and corrected for its size", "program": "VASP 6.6.1, with our DFT code for the band gap and the permittivities, and pydefect 0.10.1 for the correction", "known_error": "Seven anion vacancies' levels were 0.2 eV from measured ones on average."}, "notes": ["Charges from +3 to −1 were calculated, in a supercell of 124 atoms whose images lie 10.4 Å apart. There, at one mean-value k-point, away from Γ, VASP relaxed 14 defect structures with PBEsol, and then, with r²SCAN+rVV10, the best at each charge that the defect held. A relaxation stops, often at its first step in the second functional, once it is predicted to gain under 4 meV more in the first or 8 meV in the second, and that gain is counted. One that runs out of steps may have up to 50 meV left. The size correction (after Kumagai and Oba) uses a static permittivity of 3.9 to 5.6 by axis.", "Only the nearest neighbours are listed, so longer bonds may be left out.", "In our tests on nine oxides of Zn, Cd or main-group metals, DD-RSH-CAM's gap was always wider than the measured one, by 0.7 eV on average. So this gap may be too wide, and levels may lie nearer one edge or both than is given.", "The remaining notes are on the crystal's structure and ground state.", "The gap in r²SCAN+rVV10 is typically 20 to 30% too narrow, by our tests."], "caution": "Some of these results are doubtful; see the notes after them.", "structure": {"cell": {"a": 3.853, "b": 7.893, "c": 9.94, "alpha": 84.09, "beta": 82.65, "gamma": 83.68}, "sites": [["N", "2i", 0.0152, 0.2154, 0.8044], ["H", "2i", 0.0288, 0.6018, 0.0533], ["H", "2i", 0.0793, 0.9075, 0.6972], ["H", "2i", 0.1955, 0.5969, 0.766], ["H", "2i", 0.184, 0.41, 0.3173], ["H", "2i", 0.4068, 0.6062, 0.1332], ["H", "2i", 0.3437, 0.7023, 0.5309], ["Cd", "1a", 0, 0, 0], ["C", "2i", 0.0201, 0.5129, 0.7345], ["C", "2i", 0.1206, 0.6152, 0.1507], ["C", "2i", 0.1922, 0.2409, 0.6866], ["C", "2i", 0.2687, 0.9464, 0.6127], ["C", "2i", 0.3564, 0.1147, 0.5943], ["C", "2i", 0.4128, 0.8327, 0.519], ["O", "2i", 0.2223, 0.4048, 0.6365], ["Cl", "2i", 0.4186, 0.178, 0.1001]], "relaxed_in": "r²SCAN+rVV10", "starting_structure": "a measured one from the Crystallography Open Database"}, "values": {"host_band_gap_eV": 4.96, "stable_charges": [1, 0], "further_charges_may_be_stable": true, "transition_levels": [{"charges": "+1/0", "above_valence_band_eV": 2.57, "below_conduction_band_eV": 2.39}]}, "ground_state": {"method": "r²SCAN+rVV10", "program": "our DFT code", "energy_above_hull_meV_per_atom": 215, "magnetic_order": "none"}, "notes_on_the_results": {"notes": ["VASP then ran DD-RSH-CAM on three of the defect's structures and on the perfect cell, with the atoms held. Those are the states that were stable in r²SCAN or might become so, and the hybrid hasn't tested any other charge. The valence-band top is the perfect cell's highest level, moved by r²SCAN's step from its k-point to the true top, and the gap of 5.0 eV is DD-RSH-CAM's by our DFT code. DD-RSH-CAM's share of exact exchange falls from 100% at short range to 31% at long range, which is the inverse of the crystal's electronic permittivity, and is half way between at 0.4 Å.", "A charge of −1 isn't counted, since its last carriers may belong to the host, and stay near the defect only in so small a cell. But it may be a real state of the defect.", "As the Fermi level rises through the gap, the defect's charge seems to go from +1 to 0, then −1. (+1/0) lies 2.57 eV above the valence-band top and 2.39 eV below the conduction-band bottom. (0/−1) isn't settled, and came out 4.59 eV above the valence-band top and 0.37 eV below the conduction-band bottom.", "Counting from the valence-band top, the study from r²SCAN+rVV10's energies, in HSE06's gap of 3.6 eV, has (+1/0) at 1.81 eV. That puts (+1/0) 1.84 eV below HSE06's conduction-band bottom.", "At a charge of +1, one H atom nearby moves 1.5 Å towards the site, and then has 1 C at 1.10 Å, while one other H atom moves 1.5 Å towards the site. At a charge of 0, with one unpaired electron and 55% of the atoms' spin on four C, one H atom nearby moves 1.5 Å, and then has 1 C at 1.10 Å, while one other H atom moves 1.4 Å towards the site. At a charge of −1, one H atom nearby moves 1.5 Å, and then has 1 C at 1.09 Å, while one other H atom moves 1.4 Å towards the site.", "At a charge of −1, DD-RSH-CAM leaves a force of 1.7 eV/Å, net of any in the perfect cell, on an atom, so that state might gain up to some tenths of an eV by relaxing."]}, "run_times": {"this_property": ["Our DFT code, r²SCAN DFPT permittivity and Born charges with their ground state (31 atoms, 36 k-points, further k-points of its own for the field's response): 38 s on 16 vCPUs (Intel Xeon).", "Our DFT code, RPA@r²SCAN dielectric matrix at one q-point with its ground state (31 atoms, 2 k-points, 1,238 empty bands, 150 eV screening cutoff): 28 s on 16 vCPUs (Intel Xeon).", "Our DFT code, DD-RSH-CAM single point (31 atoms, 36 k-points): 3.5 min on 16 vCPUs (Intel Xeon).", "Our DFT code, DD-RSH-CAM's screened stand-in single point with band energies (31 atoms, 36 k-points, bands at 2 k-points): 3.4 min on 16 vCPUs (Intel Xeon).", "Our DFT code, r²SCAN single point, 2 runs (31 atoms): 6 s (36 k-points) and 13 s (144 k-points) on 16 vCPUs (AMD EPYC).", "Our DFT code, r²SCAN single point with band energies, 3 runs (31 atoms, 36 k-points): from 7 s (bands at 15 k-points) to 15 s (bands at 129 k-points) on 16 vCPUs (AMD EPYC), summing to 31 s.", "Our DFT code, HSE06 single point with band energies (31 atoms, 36 k-points, bands at 2 k-points): 2.0 min on 16 vCPUs (AMD EPYC).", "Our DFT code, r²SCAN single point with band energies (31 atoms, 64 k-points, bands at 4 k-points): 9 s on 16 vCPUs (AMD EPYC).", "Our DFT code, r²SCAN DFPT Γ-point phonons, permittivity and Born charges with their ground state (31 atoms, 36 k-points, further k-points of its own for the field's response): 54 s on 16 vCPUs (AMD EPYC).", "pydefect, finite-size charge corrections, 15 runs: 2 to 3 s each on 4 vCPUs (AMD EPYC), summing to 37 s.", "Its runs, timed or not, include those on the perfect crystal, and the semilocal search for the defect's structures."]}}